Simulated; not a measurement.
{"formula": "Bi6GeTe10", "space_group": "R-3m", "property": "refractive index and optical absorption", "method": {"name": "r²SCAN+rVV10 by independent particles, moved to HSE06's gap, without excitons, local fields, phonons or spin–orbit coupling", "program": "dft", "known_error": "In our test on PbTe, whose gap spin–orbit coupling nearly closes, this method falsely made it a solar cell of 28% efficiency."}, "notes": ["Local fields would lower the index and the absorption most for light polarised perpendicular to its layers. In our tests on four layered semiconductors, that index less the one within the layers was 0.2 to 0.6 too high, so a large birefringence may be half the real one, and a small one many times too small or of the wrong sign. If p, d or f levels of Bi and Te form a band edge, spin–orbit coupling mixes them, which can brighten a weak or forbidden transition, though not one that parity forbids.", "The onsets share the error of HSE06's gap. In our tests on 56 compounds of Tl, Pb or Bi, HSE06 without spin–orbit coupling missed the measured gap by 0.5 eV on average, and was usually too wide.", "Coordinates of k are in the reciprocal axes of the conventional cell.", "The remaining notes are on the crystal's structure and ground state.", "Without spin–orbit coupling, the gap in r²SCAN+rVV10 of a compound of Pb, Bi or Po can be far wider than the real one, as it is in PbTe and Bi₂Te₃.", "With spin–orbit coupling a gap in r²SCAN+rVV10 is usually too narrow, so it needn't be nearer the real one than the gap without."], "caution": "Some of these results are doubtful; see the notes after them.", "values": {"refractive_index_at_long_wavelengths": 5.18, "electronic_permittivity": 26.8, "refractive_index_at_589_nm": 7.41, "refractive_index_at_589_nm_by_polarisation": {"across c": 7.2, "along c": 7.82}, "birefringence_at_long_wavelengths": 0.24, "birefringence_at_589_nm": 0.622, "abbe_number": null, "onset_of_direct_absorption_at_1_per_μm_eV": 1.08, "onset_above_band_gap_eV": 0.16, "onset_of_direct_absorption_at_10_per_μm_eV": 1.4, "direct_absorption_at_589_nm_per_μm": 100, "efficiency_of_an_ideal_solar_cell_0.5_μm_thick_by_direct_absorption_percent": 26.6}, "structure": {"cell": {"a": 4.37, "c": 104.721}, "sites": [["Ge", "3a", 0, 0, 0], ["Bi", "6c", 0, 0, 0.2365], ["Bi", "6c", 0, 0, 0.2979], ["Bi", "6c", 0, 0, 0.4693], ["Te", "6c", 0, 0, 0.0519], ["Te", "6c", 0, 0, 0.1164], ["Te", "6c", 0, 0, 0.1809], ["Te", "6c", 0, 0, 0.349], ["Te", "6c", 0, 0, 0.4137]], "relaxed_in": "r²SCAN+rVV10", "starting_structure": "a guess, made by putting other elements into a known structure and scaling its cell"}, "ground_state": {"method": "r²SCAN+rVV10", "program": "dft", "energy_above_hull_meV_per_atom": 7, "magnetic_order": "none"}, "notes_on_the_results": {"notes": ["Spin–orbit coupling takes much of HSE06's gap, so this spectrum, which lacks it, may be far from the real one.", "Every transition is moved up by 0.16 eV, which makes the least direct gap 0.92 eV, as in HSE06. That is also its band gap.", "The transition across r²SCAN+rVV10's least direct gap, at the zone-boundary point k = (0, 0, 1.5), is weak: its Kane energy 2|p|²/m is 0.51 eV, as a mean over polarisations (0.00 across c and 1.5 along c). The first transition at that point whose mean Kane energy is 1 eV or more lies 0.16 eV higher.", "The polarisations' onsets lie close together: their spread, from where one reaches 1 per μm to where all do, is 0.01 eV.", "Up to 8 eV, the mean ε₂, smoothed by 0.1 eV, has peaks of 68 at 2.2 eV and 6.1 at 7.3 eV.", "Light of 589 nm lies above the direct gap, so the index there is the real part of a complex one, which we haven't tested and which can change fast with the wavelength. The mean index doesn't rise from 656 nm to 486, where it is 7.30 and 4.35, so it has no Abbe number.", "Sunlight (AM1.5G) offers 52.0 mA/cm² above the band gap of 0.92 eV, of which a film 500 nm thick on a mirror, with no reflection at its front, absorbs 45.7. With only the radiative loss of a perfect absorber with that gap, a film's efficiency would be 26.6%.", "Spin–orbit coupling, which is left out, leaves little or no band gap, and may move the onsets too. A solar cell's efficiency could be far from this one."]}, "run_times": {"this_property": ["HSE06 single point with band energies (17 atoms, 49 k-points, bands at 6 k-points): 59 s on 32 vCPUs (AMD EPYC).", "r²SCAN+rVV10 single point with independent-particle optics, 2 runs (17 atoms, 64 k-points): 80 s (1 k-point for the optics, 29 empty bands) and 27 min (99 empty bands, k·p interpolation between the k-points) on 4 vCPUs (AMD EPYC).", "Together these used 2.4 vCPU-hours."]}}